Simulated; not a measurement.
{"formula": "C6H20N4Si", "space_group": "P-1", "property": "spin–orbit splittings at the band edges", "method": {"name": "r²SCAN with spin–orbit coupling", "program": "dft", "known_error": "In our tests on 11 semiconductors with no atom heavier than tellurium, r²SCAN's split-off energies were typically 5% under the measured ones (in Carrier and Wei, arXiv:cond-mat/0403409), while its gaps are usually too narrow, and its spin splittings have had only one test against measurement (Sakano et al., arXiv:1205.3005)."}, "notes": ["The bands, and so the gap, were made self-consistent with spin–orbit coupling, with no atom moved.", "The crystal has an inversion, which with time reversal keeps every level twofold, so no band's spins are split.", "Coordinates of k are in the reciprocal axes of the conventional cell.", "The remaining notes are on the crystal's structure and ground state.", "In a crystal of molecules, the gap in r²SCAN+rVV10 was typically 35 to 45% narrower than by G₀W₀ in our tests."], "values": {"r²SCAN_gap_without_the_coupling_eV": 4.19, "r²SCAN_gap_with_the_coupling_eV": 4.19, "valence_top_at": "near k = (0.42, 0, 0.17)", "conduction_bottom_at": "Γ", "valence_spin_splitting_meV": 0, "valence_spin_splitting_coefficient_α_eV_Å": 0, "conduction_spin_splitting_meV": 0, "conduction_spin_splitting_coefficient_α_eV_Å": 0}, "structure": {"cell": {"a": 8.133, "b": 8.433, "c": 8.528, "alpha": 116.74, "beta": 98.01, "gamma": 89.83}, "sites": [["N", "2i", 0.1118, 0.2788, 0.1651], ["N", "2i", 0.1953, 0.7367, 0.0731], ["N", "2i", 0.2247, 0.9164, 0.2067], ["N", "2i", 0.2336, 0.4021, 0.1705], ["H", "2i", 0.0071, 0.9179, 0.3107], ["H", "2i", 0.0756, 0.4059, 0.586], ["H", "2i", 0.0726, 0.3683, 0.7735], ["H", "2i", 0.1587, 0.1724, 0.179], ["H", "2i", 0.1412, 0.8126, 0.6559], ["H", "2i", 0.1636, 0.0855, 0.4562], ["H", "2i", 0.1668, 0.9805, 0.8778], ["H", "2i", 0.1843, 0.8611, 0.4186], ["H", "2i", 0.2063, 0.6442, 0.12], ["H", "2i", 0.2632, 0.4274, 0.7292], ["H", "2i", 0.2461, 0.56, 0.4444], ["H", "2i", 0.2738, 0.2458, 0.9089], ["H", "2i", 0.3272, 0.8356, 0.8018], ["H", "2i", 0.3956, 0.3968, 0.3854], ["H", "2i", 0.4081, 0.2084, 0.0707], ["H", "2i", 0.4251, 0.0982, 0.3667], ["H", "2i", 0.4392, 0.4054, 0.0484], ["H", "2i", 0.4208, 0.5896, 0.3534], ["H", "2i", 0.4611, 0.8737, 0.3198], ["H", "2i", 0.4617, 0.9435, 0.1516], ["Si", "2i", 0.0977, 0.6899, 0.8626], ["C", "2i", 0.1306, 0.4506, 0.7248], ["C", "2i", 0.1405, 0.9464, 0.3562], ["C", "2i", 0.1924, 0.8435, 0.7926], ["C", "2i", 0.3291, 0.492, 0.3483], ["C", "2i", 0.3444, 0.3106, 0.0425], ["C", "2i", 0.4028, 0.9598, 0.2644]], "relaxed_in": "r²SCAN+rVV10", "starting_structure": "a measured one from the Crystallography Open Database"}, "ground_state": {"method": "r²SCAN+rVV10", "program": "dft", "energy_above_hull_meV_per_atom": 201, "magnetic_order": "none"}, "notes_on_the_results": {"notes": ["Without the coupling, neither edge is a threefold level that lies clear of the other bands, so no split-off energy is given.", "The remaining notes are on the crystal's structure and ground state.", "Its volume ends 6% smaller than in the measured structure from which it began. The calculation leaves out thermal and zero-point expansion."]}, "run_times": {"this_property": ["r²SCAN single point, 2 runs (62 atoms): 7 s (3×3×3 k-mesh) and 18 s (100 k-points) on 16 vCPUs (AMD EPYC).", "r²SCAN single point with band energies, 2 runs (62 atoms, 3×3×3 k-mesh): 11 s (bands at 52 k-points) and 18 s (bands at 107 k-points) on 16 vCPUs (AMD EPYC).", "r²SCAN+SOC single point with band energies (62 atoms, 3×3×3 k-mesh, with a search for the band edges over many further k-points): 21 s on 16 vCPUs (Intel Xeon).", "Together these used 20 vCPU-minutes."]}}